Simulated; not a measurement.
{"formula": "Gd3NiAlS7", "space_group": "P6_3", "property": "spontaneous polarisation and its reversal", "method": {"name": "r²SCAN, with a search for a non-polar structure from which the Berry phase could be followed, at 0 K", "program": "The DFT code, with our own scripts for that search", "known_error": "The error of these figures isn't known, since our tests against measurement counted no such run."}, "notes": ["Of six far references that were found, DFT was given only the two that a learned potential, PET-OMat, chose after relaxing each itself. No value here is the potential's.", "References were sought only in the cell of the crystal's magnetic order. An antipolar order that needs a larger cell wasn't tried, and could lie far lower, even below the crystal.", "The search can miss a real ferroelectric, as in our tests it did NaNO₂, which reverses by turning its groups.", "The remaining notes are on the crystal's structure and ground state.", "r²SCAN can choose the wrong magnetic order, or give one to a crystal that really has none."], "caution": "Some of these results are doubtful; see the notes after them.", "values": {"spontaneous_polarisation_μC_per_cm2": null, "switching_barrier_upper_bound_meV_per_atom": null, "polar_well_depth_upper_bound_meV_per_atom": null, "ideal_switching_field_upper_bound_MV_per_cm": null}, "structure": {"cell": {"a": 9.657, "c": 6.162}, "sites": [["Gd", "6c", 0.1553, 0.3765, 0], ["Ni", "2a", 0, 0, 0.3317], ["Al", "2b", "1/3", "2/3", 0.4248], ["S", "2b", "1/3", "2/3", 0.7862], ["S", "6c", 0.0912, 0.5686, 0.274], ["S", "6c", 0.0988, 0.2296, 0.5916]], "relaxed_in": "r²SCAN", "starting_structure": "a calculated one from the Open Quantum Materials Database"}, "ground_state": {"method": "r²SCAN", "program": "dft", "energy_above_hull_meV_per_atom": 0, "magnetic_order": "antiferromagnetic"}, "notes_on_the_results": {"notes": ["This run failed a check, so its figures are only in these notes, as calculated, and aren't given as values. The non-polar structure that was found is so distant that, without a firm path to it, it says little of the polar well.", "No polarisation or barrier is given. The reference is a non-polar structure halfway to the reversed crystal, but a point on the way to it came out with no gap, or one under 0.15 eV, which in a magnet may be a failing of the calculation. Each atom is taken straight to a nearby place of its kind in the reversed copy, so routes on which a group turns far, and most on which layers slide, aren't tried.", "Relaxed with its symmetry held, the reference has space group P-1, and came out 250 meV per atom above the crystal.", "With its own axes and origin, it has a = 6.483 Å, b = 9.341 Å, c = 9.689 Å, alpha = 62.14°, beta = 84.85° and gamma = 85.23°, with Gd at 2i (0.1969, 0.0678, 0.2179), Gd at 2i (0.3033, 0.719, 0.6028), Gd at 2i (0.3059, 0.6663, 0.172), Ni at 2i (0.1676, 0.4248, 0.0174), Al at 2i (0.2348, 0.1519, 0.7824), S at 1a (0, 0, 0), S at 1b (0, 0, 0.5), S at 1d (0.5, 0, 0), S at 1h (0.5, 0.5, 0.5), S at 2i (0.0568, 0.7394, 0.3662), S at 2i (0.1457, 0.7026, 0.8953), S at 2i (0.2701, 0.3731, 0.823), S at 2i (0.3216, 0.3472, 0.2375) and S at 2i (0.4452, 0.0665, 0.6357).", "Another reference, in space group P2_1/m, lies 286 meV per atom above the crystal. It gives no polarisation, since it came out with no gap, or one under 0.15 eV, which in a magnet may be a failing of the calculation.", "The lowest reference did relax, but we give no depth for the polar well where a calculation on its route failed or is in doubt.", "The search found only far references, which take a large shear, or a shift of over 1.2 Å for some atom or 0.56 Å as a root mean square. A real crystal may well not switch by so long a route.", "The remaining notes are on the crystal's structure and ground state.", "Without a U, the gap in r²SCAN of a compound with moments on an open d shell can be several times too narrow."]}, "run_times": {"this_property": ["The learned potential PET-OMat, screening of polarisation-switching paths (48 atoms, 6 paths): 73 s on 4 vCPUs (AMD EPYC).", "r²SCAN relaxation, 5 runs (48 atoms, spin-polarised): from 64 s (20 k-points, 2 steps) to 5.5 min (48 k-points, 9 steps) on 16 vCPUs (Intel Xeon), summing to 18 min.", "r²SCAN single point, 2 runs (48 atoms, spin-polarised): 62 s (40 k-points) and 1.9 min (100 k-points) on 16 vCPUs (Intel Xeon).", "r²SCAN single point with band energies, 2 runs (48 atoms, 40 k-points, spin-polarised): 2.0 min (bands at 38 k-points) and 3.8 min (bands at 82 k-points) on 16 vCPUs (Intel Xeon).", "r²SCAN single point with Berry-phase polarisation, 11 runs (48 atoms, 24 k-points, spin-polarised): 45 s to 3.6 min each on 16 vCPUs (Intel Xeon), summing to 18 min.", "Together these used 12 vCPU-hours."]}}